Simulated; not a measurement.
{"formula": "LiMnBO3", "space_group": "P-6", "property": "infrared spectrum", "method": {"name": "r²SCAN+U (U = 1.7 eV on Mn), from the harmonic vibrations at Γ and the Born charges, with those charges from Berry phases, and with the electronic permittivity in HSE06", "program": "dft", "known_error": "In our tests of r²SCAN on 200 measured infrared and Raman lines of 41 crystals, half of the frequencies were within 1.6% and nine in ten within 7%, soft ones worst, but no intensity was compared with a measurement; none of those tests was on a magnet."}, "notes": ["In our tests HSE06's electronic permittivity was 5% below the measured one in MnO, and 7 to 25% below PBEsol+U's in four oxides.", "By symmetry, the optical modes are 10A′ + 5E″, seen in Raman spectra alone; 7A″, seen in infrared spectra alone; and 12E′, seen in both Raman and infrared spectra.", "Only a few kinds of bond are examined in naming a mode's motion, so it may also stretch others.", "The magnetic order has less symmetry than the atoms, and the modes are averaged over its domains, so any splitting that it causes is left out.", "The lines are at their harmonic, transverse frequencies. Stability away from Γ wasn't calculated. Intensities are areas, averaged over directions and for a mole of the formula as it's written. A relative one has the largest as 100, and is null where symmetry forbids the line. Brackets give the direction of the field that is absorbed. Only the main shares of the kinetic energy are given.", "The remaining notes are on the crystal's structure and ground state.", "In our tests on oxides of divalent Mn or Ni, the gap in r²SCAN with a U was mostly too narrow, by up to 1.8 eV.", "r²SCAN+U can choose the wrong magnetic order, or give one to a crystal that really has none."], "values": {"infrared_active_lines": 19, "strongest_line_cm-1": 1232, "its_intensity_km_per_mol": 2356, "total_intensity_km_per_mol": 4062, "highest_polar_longitudinal_frequency_cm-1": 1379, "lines": [{"frequency_cm-1": 68, "symmetry": "E″", "relative_intensity": null, "raman_active": true, "kinetic_energy": "Mn 61%, O 39%"}, {"frequency_cm-1": 96, "symmetry": "A′", "relative_intensity": null, "raman_active": true, "kinetic_energy": "Mn 60%, O 35%"}, {"frequency_cm-1": 137, "symmetry": "A′", "relative_intensity": null, "raman_active": true, "kinetic_energy": "Mn 61%, O 31%"}, {"frequency_cm-1": 139, "symmetry": "E″", "relative_intensity": null, "raman_active": true, "kinetic_energy": "O 83%, Li 16%", "motion": "turns BO₃ groups"}, {"frequency_cm-1": 152, "symmetry": "A″ (∥ c)", "relative_intensity": 0, "raman_active": false, "kinetic_energy": "O 57%, Mn 18%", "motion": "shifts BO₃ groups"}, {"frequency_cm-1": 156, "symmetry": "E′ (⊥ c)", "relative_intensity": 0, "raman_active": true, "kinetic_energy": "Mn 79%, O 16%"}, {"frequency_cm-1": 170, "symmetry": "A″ (∥ c)", "relative_intensity": 0, "raman_active": false, "kinetic_energy": "O 80%, B 20%", "motion": "shifts BO₃ groups"}, {"frequency_cm-1": 192, "symmetry": "E″", "relative_intensity": null, "raman_active": true, "kinetic_energy": "O 96%", "motion": "turns BO₃ groups"}, {"frequency_cm-1": 262, "symmetry": "E′ (⊥ c)", "relative_intensity": 13, "raman_active": true, "kinetic_energy": "Mn 43%, O 42%"}, {"frequency_cm-1": 272, "symmetry": "A″ (∥ c)", "relative_intensity": 10, "raman_active": false, "kinetic_energy": "O 49%, Mn 36%", "motion": "shifts BO₃ groups"}, {"frequency_cm-1": 277, "symmetry": "E″", "relative_intensity": null, "raman_active": true, "kinetic_energy": "O 63%, Mn 36%", "motion": "turns BO₃ groups"}, {"frequency_cm-1": 279, "symmetry": "E′ (⊥ c)", "relative_intensity": 2, "raman_active": true, "kinetic_energy": "O 65%, B 18%", "motion": "shifts BO₃ groups"}, {"frequency_cm-1": 299, "symmetry": "A′", "relative_intensity": null, "raman_active": true, "kinetic_energy": "O 66%, Mn 33%", "motion": "turns BO₃ groups"}, {"frequency_cm-1": 313, "symmetry": "E′ (⊥ c)", "relative_intensity": 0, "raman_active": true, "kinetic_energy": "O 64%, Mn 20%", "motion": "shifts BO₃ groups"}, {"frequency_cm-1": 349, "symmetry": "A′", "relative_intensity": null, "raman_active": true, "kinetic_energy": "O 68%, Mn 31%", "motion": "turns BO₃ groups"}, {"frequency_cm-1": 376, "symmetry": "A′", "relative_intensity": null, "raman_active": true, "kinetic_energy": "O 91%", "motion": "turns BO₃ groups"}, {"frequency_cm-1": 397, "symmetry": "A″ (∥ c)", "relative_intensity": 7, "raman_active": false, "kinetic_energy": "Li 83%"}, {"frequency_cm-1": 401, "symmetry": "E″", "relative_intensity": null, "raman_active": true, "kinetic_energy": "Li 81%, O 19%"}, {"frequency_cm-1": 446, "symmetry": "E′ (⊥ c)", "relative_intensity": 3, "raman_active": true, "kinetic_energy": "Li 79%, O 18%"}, {"frequency_cm-1": 468, "symmetry": "E′ (⊥ c)", "relative_intensity": 24, "raman_active": true, "kinetic_energy": "Li 86%"}, {"frequency_cm-1": 479, "symmetry": "A′", "relative_intensity": null, "raman_active": true, "kinetic_energy": "Li 89%"}, {"frequency_cm-1": 494, "symmetry": "A′", "relative_intensity": null, "raman_active": true, "kinetic_energy": "Li 92%"}, {"frequency_cm-1": 610, "symmetry": "E′ (⊥ c)", "relative_intensity": 0, "raman_active": true, "kinetic_energy": "O 90%", "motion": "bends BO₃ groups"}, {"frequency_cm-1": 627, "symmetry": "E′ (⊥ c)", "relative_intensity": 1, "raman_active": true, "kinetic_energy": "O 90%", "motion": "bends BO₃ groups"}, {"frequency_cm-1": 644, "symmetry": "E′ (⊥ c)", "relative_intensity": 0, "raman_active": true, "kinetic_energy": "O 85%", "motion": "bends BO₃ groups"}, {"frequency_cm-1": 714, "symmetry": "A″ (∥ c)", "relative_intensity": 0, "raman_active": false, "kinetic_energy": "B 80%, O 20%", "motion": "bends BO₃ groups"}, {"frequency_cm-1": 715, "symmetry": "A″ (∥ c)", "relative_intensity": 5, "raman_active": false, "kinetic_energy": "B 80%, O 20%", "motion": "bends BO₃ groups"}, {"frequency_cm-1": 720, "symmetry": "A″ (∥ c)", "relative_intensity": 3, "raman_active": false, "kinetic_energy": "B 78%, O 22%", "motion": "bends BO₃ groups"}, {"frequency_cm-1": 921, "symmetry": "A′", "relative_intensity": null, "raman_active": true, "kinetic_energy": "O 99%", "motion": "stretches B–O symmetrically"}, {"frequency_cm-1": 932, "symmetry": "A′", "relative_intensity": null, "raman_active": true, "kinetic_energy": "O 98%", "motion": "stretches B–O symmetrically"}, {"frequency_cm-1": 950, "symmetry": "A′", "relative_intensity": null, "raman_active": true, "kinetic_energy": "O 99%", "motion": "stretches B–O symmetrically"}, {"frequency_cm-1": 1232, "symmetry": "E′ (⊥ c)", "relative_intensity": 100, "raman_active": true, "kinetic_energy": "B 75%, O 24%", "motion": "stretches B–O antisymmetrically"}, {"frequency_cm-1": 1289, "symmetry": "E′ (⊥ c)", "relative_intensity": 0, "raman_active": true, "kinetic_energy": "B 74%, O 25%", "motion": "stretches B–O antisymmetrically"}, {"frequency_cm-1": 1341, "symmetry": "E′ (⊥ c)", "relative_intensity": 2, "raman_active": true, "kinetic_energy": "B 72%, O 27%", "motion": "stretches B–O antisymmetrically"}]}, "structure": {"cell": {"a": 8.17, "c": 3.132}, "sites": [["Li", "3j", 0.3666, 0.049, 0], ["Mn", "3k", 0.0369, 0.6927, 0.5], ["B", "1a", 0, 0, 0], ["B", "1c", "1/3", "2/3", 0], ["B", "1f", "2/3", "1/3", 0.5], ["O", "3j", 0.0894, 0.8949, 0], ["O", "3j", 0.1388, 0.5833, 0], ["O", "3k", 0.4724, 0.2165, 0.5]], "relaxed_in": "r²SCAN+U (U = 1.7 eV on Mn)", "starting_structure": "a measured one from the Crystallography Open Database"}, "ground_state": {"method": "r²SCAN+U", "program": "dft", "energy_above_hull_meV_per_atom": 0, "magnetic_order": "antiferromagnetic"}, "notes_on_the_results": {"notes": ["The Born charges, as means over directions and each element's atoms, are 1.04 for Li, 2.26 for Mn, 2.03 for B and −1.78 for O. A line's dipole needn't follow from the mean Born charges, since their principal values run from 0.50 to 2.89 for B and from −2.66 to −1.12 for O."]}, "run_times": {"this_property": ["r²SCAN+U finite-difference Γ-point phonons with their ground state (36 atoms, 36 k-points, spin-polarised): 15 min on 16 vCPUs (AMD EPYC).", "r²SCAN+U single point with Berry-phase polarisation, 73 runs (36 atoms, 48 k-points, spin-polarised): 16 to 37 s each on 16 vCPUs (AMD EPYC), summing to 35 min.", "HSE06 single point (36 atoms, 9 k-points, spin-polarised): 27 s on 16 vCPUs (AMD EPYC).", "HSE06 DFPT permittivity and Born charges with their ground state (36 atoms, 9 k-points, further k-points of its own for the field's response, spin-polarised): 3.3 min on 32 vCPUs (AMD EPYC).", "Together these used 15 vCPU-hours."]}}